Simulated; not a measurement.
{"formula": "Sr3WO6", "space_group": "R-3", "property": "point defect", "of": {"defect": "C on O's site", "site": ["O", "18f", 0.0259, 0.1764, 0.4071]}, "method": {"name": "HSE06 supercell at one k-point, with the atoms held where r²SCAN left them after a search in PBEsol, and corrected for its size", "program": "VASP 6.6.1, with our DFT code for the band gap and the permittivities, and pydefect 0.10.1 for the correction"}, "notes": ["The remaining notes are on the crystal's structure and ground state.", "In a wide-gap oxide of Ti, V, Nb, Ta, Mo or W, the gap in r²SCAN is typically 0 to 15% below the measured edge of absorption, by our tests."], "caution": "Some of these results are doubtful; see the notes after them.", "structure": {"cell": {"a": 9.828, "c": 11.479}, "sites": [["Sr", "18f", 0.0403, 0.2696, 0.2061], ["W", "3a", 0, 0, 0], ["W", "3b", 0, 0, 0.5], ["O", "18f", 0.0256, 0.1707, 0.9013], ["O", "18f", 0.0259, 0.1764, 0.4071]], "relaxed_in": "r²SCAN", "starting_structure": "a calculated one from the Alexandria database"}, "values": {"host_band_gap_eV": 4.73, "stable_charges": [4, 3, 2, 1, -2], "further_charges_may_be_stable": true, "transition_levels": [{"charges": "+4/+3", "above_valence_band_eV": 0.66, "below_conduction_band_eV": 4.08}, {"charges": "+3/+2", "above_valence_band_eV": 1.91, "below_conduction_band_eV": 2.82}, {"charges": "+2/+1", "above_valence_band_eV": 3.04, "below_conduction_band_eV": 1.7}, {"charges": "+1/-2", "above_valence_band_eV": 3.31, "below_conduction_band_eV": 1.43}]}, "ground_state": {"method": "r²SCAN", "program": "our DFT code", "energy_above_hull_meV_per_atom": 22, "magnetic_order": "none"}, "notes_on_the_results": {"notes": ["Charges from +4 to −2 were calculated, in a supercell of 60 atoms whose images lie 9.8 Å apart. There, at one mean-value k-point, away from Γ, VASP relaxed 26 defect structures with PBEsol, and then, with r²SCAN, the best at each charge that the defect held. A relaxation stops, often at its first step in the second functional, once it is predicted to gain under 4 meV more in the first or 8 meV in the second, and that gain is counted. One that runs out of steps may have up to 50 meV left. The size correction (after Kumagai and Oba) uses a static permittivity of 11.9 to 13.5 by axis. Of two sites it is on the one that is lowest at a charge of −2, by 0.11 eV in PBEsol. Its other charges were started only there, and on another site its levels may differ.", "VASP then ran HSE06 on seven of the defect's structures and on the perfect cell, with the atoms held. Those are the states that were stable in r²SCAN or might become so, and the hybrid hasn't tested any other charge. The valence-band top is the perfect cell's highest level, moved by r²SCAN's step from its k-point to the true top, and the gap of 4.7 eV is HSE06's by our DFT code. These values leave out spin–orbit coupling, which narrows the ground state's gap by 0.06 eV.", "As the Fermi level rises through the gap, the defect's charge goes from +4 to +3, then +2, then +1, then −2. (+4/+3) lies 0.66 eV above the valence-band top and 4.08 eV below the conduction-band bottom. (+3/+2) lies 1.91 eV above the valence-band top and 2.82 eV below the conduction-band bottom. (+2/+1) lies 3.04 eV above the valence-band top and 1.70 eV below the conduction-band bottom. (+1/−2) lies 3.31 eV above the valence-band top and 1.43 eV below the conduction-band bottom. It takes more than one electron at once (negative U), and there the charge 0 lies 0.03 eV higher and −1 lies 0.28 eV higher.", "Counting from the valence-band top, the study from r²SCAN's energies, in the same gap, has (+4/+3) at 0.65 eV; (+3/+2) at 1.86 eV; (+2/+1) at 2.54 eV; (+1/−2) at 3.26 eV.", "At a charge of −2, it has 1 W at 1.81 Å and 3 Sr at 2.51 to 2.63 Å, where O had 1 W at 1.94 Å and 3 Sr at 2.46 to 2.59 Å. At a charge of +1, with one unpaired electron and 55% of the atoms' spin on one C, it has 1 O at 1.40 Å and 1 W at 2.06 Å, where O had 1 W at 1.94 Å and 3 Sr at 2.46 to 2.59 Å (of which 3 Sr are now 2.86 to 4.13 Å away), and lies 1.5 Å off the site. At a charge of +2, it has 2 O at 1.30 to 1.35 Å and 1 W at 1.96 Å, where O had 1 W at 1.94 Å and 3 Sr at 2.46 to 2.59 Å (of which 3 Sr are now 3.06 to 4.93 Å away), and lies 2.2 Å off the site, and one O atom has moved 1.2 Å off its site. At a charge of +3, with one unpaired electron and 65% of the atoms' spin on one W, it has 2 O at 1.27 to 1.30 Å and 1 W at 2.03 Å, where O had 1 W at 1.94 Å and 3 Sr at 2.46 to 2.59 Å (of which 3 Sr are now 3.17 to 5.13 Å away), and lies 2.2 Å off the site, and one O atom has moved 1.2 Å off its site. At a charge of +4, it has 2 O at 1.24 to 1.28 Å and 1 W at 2.06 Å, where O had 1 W at 1.94 Å and 3 Sr at 2.46 to 2.59 Å (of which 3 Sr are now 3.15 to 5.11 Å away), and lies 2.2 Å off the site, and 3 O atoms have moved 0.7 to 0.9 Å off their sites.", "At a charge of +4, HSE06 leaves a force of 0.9 eV/Å, net of any in the perfect cell, on an atom, so that state might gain up to some tenths of an eV by relaxing.", "No charge more positive than +4 was calculated, though it may reach one, so a level may be missing. At a charge of +2, +3 and +4 it has moved so far that it is really an interstitial beside a vacancy. Only the nearest neighbours are listed, so longer bonds may be left out.", "In the study in r²SCAN, the last hole at a charge of +4 is bound hardly more deeply, if at all, than one that traps itself in the perfect crystal, which gains 0.86 eV with its self-interaction avoided. So it may belong or pass to the host, and that charge may not be stable. In such a compound of W, HSE06's gap may be too wide as well as too narrow, and the levels' depths err with it.", "The remaining notes are on the crystal's structure and ground state.", "The crystal lies 22 meV per atom above another structure of this formula, one from the Materials Project in space group P1."], "on_the_method": {"known_error": "Only two deep acceptors' levels were checked, which were 0.06 and 0.13 eV deeper than measured."}}, "run_times": {"this_property": ["Our DFT code, r²SCAN single point (20 atoms, 32 k-points): 9 s on 4 vCPUs (Intel Xeon).", "Our DFT code, HSE06 single point with band energies (20 atoms, 3×3×3 k-mesh, bands at 1 k-point): 35 s on 16 vCPUs (AMD EPYC).", "Our DFT code, r²SCAN single point with band energies (20 atoms, 54 k-points, bands at 4 k-points): 16 s on 4 vCPUs (Intel Xeon).", "Our DFT code, r²SCAN DFPT Γ-point phonons, permittivity and Born charges with their ground state (20 atoms, 32 k-points, further k-points of its own for the field's response): 34 s on 16 vCPUs (AMD EPYC).", "pydefect, finite-size charge corrections, 35 runs: 2 to 3 s each on 4 vCPUs, summing to 71 s.", "Its runs, timed or not, include those on the perfect crystal, and the semilocal search for the defect's structures."]}}